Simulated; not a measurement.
{"formula": "Ti2Ta3B6", "space_group": "Cmmm", "property": "Bader charges", "method": {"name": "r²SCAN, with Bader's analysis of the density", "program": "our DFT code", "known_error": "In our tests on over 100 crystals, our DFT code's and VASP's mean charges of an element differed by 0.01 e in the median, and by about 0.3 e at most, in perchlorates, where our DFT code's match a calculation with all the electrons."}, "notes": ["Sites are numbered by element in the order of the structure's list, and are given only where an element's atoms differ by 0.05 e or more.", "A Bader charge is not an oxidation state: in a salt it's usually smaller, and in an alloy it also counts how the atoms share the space.", "Our own script averages the atoms' charges, and gives any maximum of the density on a bond between two like atoms of a non-metal or metalloid to those atoms.", "Electrons between the atoms, as in an electride, count as an atom's unless the density has a maximum there.", "The values leave out spin–orbit coupling."], "values": {"mean_charges_e": {"Ti": 1.41, "Ta": 1.17, "B": -1.06}, "charges_of_unlike_sites_e": {"Ta1": 1.55, "Ta2": 0.98, "B1": -0.89, "B2": -1.08, "B3": -1.21}, "mean_basin_volumes_Å3": {"Ti": 9.0, "Ta": 13.0, "B": 9.5}}, "structure": {"cell": {"a": 3.1, "b": 22.484, "c": 3.272}, "sites": [["Ti", "4i", 0, 0.3043, 0], ["Ta", "2c", 0.5, 0, 0.5], ["Ta", "4j", 0, 0.116, 0.5], ["B", "4i", 0, 0.0403, 0], ["B", "4i", 0, 0.4165, 0], ["B", "4j", 0, 0.2282, 0.5]], "relaxed_in": "r²SCAN", "starting_structure": "a calculated one from the Open Quantum Materials Database"}, "ground_state": {"method": "r²SCAN", "program": "our DFT code", "energy_above_hull_meV_per_atom": 64, "magnetic_order": "none"}, "notes_on_the_results": {"notes": ["The remaining notes are on the crystal's structure and ground state.", "Another structure of this formula, one from OQMD in space group Cmmm too but with its atoms arranged differently, lies 38 meV per atom below the crystal."]}, "run_times": {"this_property": ["Our DFT code, r²SCAN single point with Bader charges (11 atoms, 960 k-points): 21 s on 16 vCPUs (Intel Xeon)."]}}